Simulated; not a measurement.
{"formula": "LaY3(BO3)4", "space_group": "R32", "property": "elastic stiffness", "method": {"name": "r²SCAN, from the stresses under small strains with the atoms relaxed, at 0 K", "program": "dft", "known_error": "In our tests of r²SCAN on semiconductors and insulators without moments, the bulk modulus was typically 6% from the measured one (167 crystals), and the shear modulus 4%, mostly too high (57)."}, "notes": ["The remaining notes are on the crystal's structure and ground state.", "The gap in r²SCAN is typically 20 to 30% too narrow, by our tests."], "caution": "Some of these results are doubtful; see the notes after them.", "structure": {"cell": {"a": 10.147, "c": 8.536}, "sites": [["La", "3a", 0, 0, 0], ["Y", "9d", 0.5375, 0, 0], ["B", "3b", 0, 0, 0.5], ["B", "9e", 0.4609, 0, 0.5], ["O", "9e", 0.5962, 0, 0.5], ["O", "9e", 0.8646, 0, 0.5], ["O", "18f", 0.0061, 0.2018, 0.1731]], "relaxed_in": "r²SCAN", "starting_structure": "a calculated one from the Alexandria database"}, "values": {"bulk_modulus_GPa": null, "shear_modulus_GPa": null, "young_modulus_GPa": null, "poisson_ratio": null, "elastically_stable": null, "elastic_constants_GPa": null, "density_g_per_cm3": 4.19}, "ground_state": {"method": "r²SCAN", "program": "dft", "energy_above_hull_meV_per_atom": 45, "magnetic_order": "none"}, "notes_on_the_results": {"notes": ["A strain of about 1% moves atoms by up to 0.20 Å, too far for the stresses to be taken as linear in it, so there are no reliable elastic constants. The crystal is very soft along that motion, or unstable. Atoms of the site La move furthest, one of them roughly along [110], under the strain ε₁ = −0.2%, ε₂ = −0.8%, ε₆ = −0.9% (x along a and y in the plane of a and b).", "A linear fit to the stresses all the same gives, in GPa, C₁₁ = 156, C₁₂ = 148, C₁₃ = 67.5, C₃₃ = 125, C₄₄ = 17.2, C₁₄ = 58.8 (atoms relaxed under strains of about 1%, x along a and y in the plane of a and b). By those the crystal would be mechanically unstable, but such a fit can't show that it is. These numbers may be far off, and don't count as results."]}, "run_times": {"this_property": ["r²SCAN relaxation in a fixed cell for the elastic constants, 4 runs (20 atoms, 100 k-points): from 32 s to 36 s (both of those: 7 steps) on 16 vCPUs (AMD EPYC), summing to 2.3 min."]}}